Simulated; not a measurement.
{"formula": "Ca2Ni3CuGa4", "space_group": "P-4m2", "property": "electric field gradients and quadrupole couplings", "method": {"name": "r²SCAN", "program": "our DFT code", "known_error": "In our tests on 74 crystals, 83 quadrupole couplings of various elements lay typically 10% from the measured ones, and within 25% four times in five, though small ones can be far off."}, "notes": ["The gradients are for atoms at rest. Vzz is the tensor's principal value of largest size. A coupling is the size of eQVzz/h, for the isotope's tabulated quadrupole moment Q (Stone, IAEA, INDC(NDS)-0833, 2021). A site's number counts its element's sites in the structure's order."], "caution": "Some of these results are doubtful; see the notes after them.", "structure": {"cell": {"a": 4.216, "c": 9.389}, "sites": [["Ca", "2g", 0, 0.5, 0.2455], ["Ni", "1a", 0, 0, 0], ["Ni", "2g", 0, 0.5, 0.6249], ["Cu", "1b", 0.5, 0.5, 0], ["Ga", "1c", 0.5, 0.5, 0.5], ["Ga", "1d", 0, 0, 0.5], ["Ga", "2g", 0, 0.5, 0.8755]], "relaxed_in": "r²SCAN", "starting_structure": "a calculated one from the Alexandria database"}, "values": {"sites": {"Ca": {"Vzz_1e21_V_per_m2": 0.61, "asymmetry": 0.48, "isotope": "43Ca", "quadrupole_coupling_size_MHz": 0.606, "highest_NQR_line_MHz": 0.127}, "Ni1": {"Vzz_1e21_V_per_m2": 1.57, "asymmetry": 0.0, "isotope": "61Ni", "quadrupole_coupling_size_MHz": 6.15, "highest_NQR_line_MHz": 3.08}, "Ni2": {"Vzz_1e21_V_per_m2": 0.33, "asymmetry": 0.04, "isotope": "61Ni", "quadrupole_coupling_size_MHz": 1.3, "highest_NQR_line_MHz": 0.651}, "Cu": {"Vzz_1e21_V_per_m2": 4.6, "asymmetry": 0.0, "Vzz_axis": "along c", "isotope": "63Cu", "quadrupole_coupling_size_MHz": 24.5, "highest_NQR_line_MHz": 12.2}, "Ga1": {"Vzz_1e21_V_per_m2": 0.75, "asymmetry": 0.0, "isotope": "69Ga", "quadrupole_coupling_size_MHz": 3.11, "highest_NQR_line_MHz": 1.56}, "Ga2": {"Vzz_1e21_V_per_m2": 0.53, "asymmetry": 0.0, "isotope": "69Ga", "quadrupole_coupling_size_MHz": 2.18, "highest_NQR_line_MHz": 1.09}, "Ga3": {"Vzz_1e21_V_per_m2": 2.05, "asymmetry": 0.65, "isotope": "69Ga", "quadrupole_coupling_size_MHz": 8.46, "highest_NQR_line_MHz": 4.52}}}, "ground_state": {"method": "r²SCAN", "program": "our DFT code", "energy_above_hull_meV_per_atom": 51, "magnetic_order": "none"}, "notes_on_the_results": {"notes": ["By Löwdin's projections, Cu's d orbitals hold 9.71 electrons, and dxy + dx²−y² − (dxz + dyz)/2 − dz² is −0.02, with z along the axis of Vzz. These counts move charge from anions to cations, so they compare only between sites with like neighbours, and to about 0.03 electron. A positive imbalance makes Vzz more positive, but uneven p orbitals, which aren't counted, often outweigh it.", "The gradient at Ni1 and Ni2 is less sure than the known error says. In our repeats of gradients over 0.3 × 10²¹ V/m² that passed our other checks, our DFT code's and VASP's sizes differed by over a quarter at 17 of 48 sites of Ni and 12 of 44 of Ir, against 4% of all others.", "At Ca, Ni1, Ni2, Ga1, Ga2 and Ga3, a coarser mesh of k-points may change the gradient by up to a quarter, or by 0.04 × 10²¹ V/m² where it is small."]}, "run_times": {"this_property": ["Our DFT code, r²SCAN single point with electric field gradients (10 atoms, 2,352 k-points): 35 s on 16 vCPUs (AMD EPYC).", "Our DFT code, r²SCAN single point with electric field gradients (10 atoms, 1,152 k-points): 84 s on 4 vCPUs (AMD EPYC).", "Our DFT code, r²SCAN single point (10 atoms, 576 k-points): 58 s on 4 vCPUs (AMD EPYC).", "Together these used 19 vCPU-minutes."]}}